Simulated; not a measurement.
{"property": "hyperfine couplings of a paramagnetic defect, as ESR and ENDOR would see them", "host": "θ-Al₂O₃", "formula": "Al2O3", "defect": "a vacancy of Al next to an interstitial H", "symbol": "v_Al–H_i", "charge": 0, "spin_S": "1", "lies_on": "site 1 of Al's 2 kinds (4 O at a mean 1.77 Å in the crystal)", "method": "Every coupling is calculated by DFT, and not measured, in the plane-wave PAW program VASP 6.6.1 (a patched build), with the tensors as in Szász, Hornos, Marsman and Gali (Phys. Rev. B 88, 075202). Each is under its method's name: the screened hybrid HSE06; DD-PBE0, an unscreened hybrid with a share of 1/ε∞ = 0.332 of exact exchange (with ε∞ from r²SCAN in our DFT code); the meta-GGA r²SCAN; or the GGA PBEsol. With less exact exchange a trapped carrier tends to spread further. The cell has 190 sites, on r²SCAN's lattice from our DFT code, with the Γ point alone, a cutoff of 400 eV and the PAW files Al_GW, H and O. The starting structure and the spin came from an earlier search over sites, shapes and spins, in r²SCAN and HSE06 in our DFT code. HSE06 relaxed it at that spin, aiming at forces under 0.05 eV/Å. Each method was then made self-consistent at that one structure and spin, from HSE06's orbitals. The contact term includes VASP's perturbative term for the core's polarisation at O, which VASP finds with a GGA's potential in every method. It leaves out the frozen core's polarisation at Al. No zero-field splitting is given, since this method can't give one for spins on heavier atoms or on separate anions. The calculation is scalar-relativistic, with no spin–orbit coupling, and so has no g shift and no orbital term. It has no vibrations either. Nuclear spins, moments and abundances are from EasySpin's table, after Stone (IAEA INDC(NDS)-0658 and 0650).", "lab_check": "For nuclei other than transition-metal guests' own, the method passed its check against 73 measured couplings of 45 centres: HSE06's median error in a coupling's size was 7%, with 65 within 30%. DD-PBE0's was 7%, r²SCAN's 10% and PBEsol's 19%. HSE06's median error in 16 measured quadrupole couplings' sizes was 8%, and 58 of 71 centres had the point group of their source's model. Signs weren't checked, and many of the measured values were read from abstracts or from others' tables. Another 8 measured centres have no finished calculation.", "known_error": "In tests in HSE06 on a few centres, the largest coupling of the atom with the most spin changed by up to 7% in a cell twice as large (5 centres, in SiC, AlN, Si₃N₄ and HfO₂), by up to 3% with a higher cutoff and finer grids (9 centres), and by under 1% when relaxed further (10). In the first two of those tests, weaker couplings changed by up to 11% and 6%. All of those were at the Γ point. For five more centres in smaller cells of InGaZnO₄, In₂O₃ and ZnO, three of them at a mean-value point, the higher cutoff and finer grids changed none by over 4%. In narrower gaps the spin reaches further, and the errors are larger: for Se⁺ in Si, in PBEsol, 512 sites on a mesh changed the nearest Si's coupling by about 20%, and a weaker one by over a factor of two. Each PAW file was tested on a few small radicals or free ions, against all-electron X2C in PySCF in the same functional, with the coupling's operator by our own code. Each isotope below has VASP's error in a for the worst test with s-like spin, and for the worst with pure p or d spin, whose a comes from polarisation alone, where there was such a test. Those errors are percentages of the all-electron HSE06 value, and a positive one lies on the side away from zero. With p or d spin, much of r²SCAN's and PBEsol's difference from HSE06 in a is this error in the core's treatment, so b and the atoms' spins compare the functionals more fairly. The field gradients weren't tested in that way. Quadrupole couplings of B, Zn, Ga, Ge and In may be somewhat off. Searching 61 defects again, with three times the random moves, found a lower state at 7 of their 183 stable charges (4%).", "definitions": "Couplings are for H = S·A·I, with the state's whole spin S, and include the sign of the isotope's magnetic moment. The isotropic part a is the contact term. The axial part b is half of the dipolar principal value of largest size, so an axial tensor has a + 2b along its axis and a − b across it. At g = 2, 28.0 MHz splits a line by 1 mT. Vzz is the electric field gradient's principal value of largest size, and η is |Vxx − Vyy|/|Vzz|. In the methods other than HSE06, b and Vzz are from the principal values whose axes lie nearest to HSE06's. An atom's spin is the net spin, in electrons, of all the space that is nearer to it than to any other atom, so a vacancy's is shared among its neighbours. The parts by angular momentum are those within its PAW sphere, which misses much of a diffuse orbital and can take in some of a neighbour's. Places are in Å from the defect's middle. They and the axes are in the Cartesian frame of the primitive cell below. A small v is a vacancy.", "notes": ["The quadrupole coupling of Al may be somewhat too small, through its PAW file."], "structure_in_HSE06": {"in_words": "One Al lies between the sites, with 6 O at 1.81 to 1.97 Å. One H lies between the sites, with 1 O at 0.97 Å. A 4-fold site of Al is empty, 1.80 Å from the Al and 0.92 Å from the H. A 4-fold site of Al is empty, 1.70 Å from the Al and 4.37 Å from the H. The two empty sites are 3.49 Å apart. Those two atoms are 2.68 Å apart. A host's atom between the sites, with an empty site beside it, has sometimes just swung aside, with its bonds whole.", "atoms_as_element_x_y_z_spin": ["Al 0.20 0.07 0.66 -0.01", "H -0.57 0.04 -1.90 0.00", "O -0.91 -0.04 -2.80 0.00", "O 0.50 1.32 -0.65 0.00", "O -0.15 1.35 1.89 0.01", "O 0.46 -1.48 -0.46 0.46", "O -0.09 -1.49 1.71 0.51", "O 1.29 -0.05 4.02 0.91", "O -1.74 -0.05 0.41 0.00", "O 2.11 -0.05 0.83 0.00", "Al -0.56 1.44 -3.88 0.00", "Al -0.57 -1.52 -3.87 0.00"]}, "spin_on_all_atoms_by_element": {"HSE06": {"Al": -0.03, "H": 0.0, "O": 2.03}, "DD-PBE0": {"Al": -0.04, "H": 0.0, "O": 2.04}, "r²SCAN": {"Al": -0.04, "H": 0.0, "O": 2.03}, "PBEsol": {"Al": -0.02, "H": 0.0, "O": 2.02}}, "isotopes": {"²⁷Al": {"I": "5/2", "γ/2π_MHz/T": 11.103, "Q_barn": 0.1466, "natural_abundance_percent": 100.0, "tests_on_radicals": {"with s-like spin": {"all_electron_a_in_HSE06_MHz": 640, "VASP's_error_percent": {"HSE06": -1, "r²SCAN": -5, "PBEsol": 0}}, "with pure p spin": {"all_electron_a_in_HSE06_MHz": -118, "VASP's_error_percent": {"HSE06": 4, "r²SCAN": 11, "PBEsol": -4}}, "VASP's_error_in_b_in_HSE06_percent": 0}}, "¹H": {"I": "1/2", "γ/2π_MHz/T": 42.577, "natural_abundance_percent": 99.9885, "tests_on_radicals": {"with s-like spin": {"all_electron_a_in_HSE06_MHz": 1440, "VASP's_error_percent": {"HSE06": 0, "r²SCAN": 1, "PBEsol": 0}}}}, "¹⁷O": {"I": "5/2", "γ/2π_MHz/T": -5.774, "Q_barn": -0.0256, "natural_abundance_percent": 0.038, "tests_on_radicals": {"with s-like spin": {"all_electron_a_in_HSE06_MHz": -275, "VASP's_error_percent": {"HSE06": 3, "r²SCAN": 15, "PBEsol": 6}}, "with pure p spin": {"all_electron_a_in_HSE06_MHz": -58.8, "VASP's_error_percent": {"HSE06": 5, "r²SCAN": 69, "PBEsol": 19}}, "VASP's_error_in_b_in_HSE06_percent": 2}}}, "about_the_shells": "No symmetry was imposed on the runs. The approximate point group has those of the crystal's operations that keep the nearby atoms within 0.07 Å (0.2 Å in a flexible network, if its bonds match), and the main spins and their couplings within 15%, in HSE06 or on a mesh if one was run. Spins and tensors are averaged over it, since the supercell and its k-point often have less symmetry than the defect. Where they split like nuclei by more than that, the group found is too low. A shell is the nuclei of one element that lie about as far from the defect's middle and whose principal values match within about 5% of the largest, by symmetry or by chance. Its values are their mean, and its place, neighbours and axis are those of one of them. Only the defect's own atoms, those with the most spin and the most strongly coupled are given, and none that lies nearly as close to the defect's image in the next cell. The values are for one frozen structure, whose spin can be gathered on fewer atoms than ESR finds. A real centre that hops or tunnels between like distortions shows their average, and one on another of the host's sites may differ.", "approximate_point_group": "C1", "shells": [{"nucleus": "²⁷Al", "count": 1, "role": "the defect's own", "place_Å": "0.20 0.07 0.66", "from_the_nearest_atom_with_the_most_spin_Å": 3.53, "neighbours": "6 O at 1.81 to 1.97 Å", "spin_on_each_atom": {"HSE06": -0.009, "DD-PBE0": -0.011, "r²SCAN": -0.008, "PBEsol": -0.006}, "spin_in_its_sphere_in_HSE06": {"s": -0.003, "p": -0.004, "d": -0.002}, "isotropic_a_MHz": {"HSE06": -12.6, "DD-PBE0": -14.0, "r²SCAN": -10.7, "PBEsol": -9.59}, "axial_b_MHz": {"HSE06": 0.39, "DD-PBE0": 0.43, "r²SCAN": 0.31, "PBEsol": 0.25}, "principal_values_in_HSE06_MHz": [-13.3, -12.8, -11.9], "axis_of_b_in_HSE06": "-0.08 -0.13 0.99", "quadrupole_coupling_eQVzz/h_MHz": {"HSE06": 5.67, "DD-PBE0": 5.69, "r²SCAN": 5.52, "PBEsol": 5.74}, "η_in_HSE06": 0.61}, {"nucleus": "¹H", "count": 1, "role": "the defect's own", "place_Å": "-0.57 0.04 -1.90", "from_the_nearest_atom_with_the_most_spin_Å": 6.21, "neighbours": "1 O at 0.97 Å", "spin_on_each_atom": {"HSE06": 0.001, "DD-PBE0": 0.001, "r²SCAN": 0.001, "PBEsol": 0.002}, "isotropic_a_MHz": {"HSE06": -0.06, "DD-PBE0": -0.07, "r²SCAN": -0.03, "PBEsol": 0.01}, "axial_b_MHz": {"HSE06": 1.71, "DD-PBE0": 1.73, "r²SCAN": 1.6, "PBEsol": 1.45}, "principal_values_in_HSE06_MHz": [3.36, -2.08, -1.46], "axis_of_b_in_HSE06": "0.44 -0.61 0.66"}, {"nucleus": "¹⁷O", "count": 1, "role": "the one with the most spin in HSE06", "place_Å": "1.29 -0.05 4.02", "neighbours": "2 Al at 1.90 Å", "spin_on_each_atom": {"HSE06": 0.907, "DD-PBE0": 0.924, "r²SCAN": 0.87, "PBEsol": 0.765}, "spin_in_its_sphere_in_HSE06": {"s": 0.013, "p": 0.714}, "isotropic_a_MHz": {"HSE06": -23.3, "DD-PBE0": -26.0, "r²SCAN": -50.5, "PBEsol": -14.5}, "core's_part_of_a_in_HSE06_MHz": 56.0, "axial_b_MHz": {"HSE06": -66.7, "DD-PBE0": -67.7, "r²SCAN": -64.6, "PBEsol": -55.1}, "principal_values_in_HSE06_MHz": [-157, 43.8, 43.1], "axis_of_b_in_HSE06": "0.89 -0.01 0.45", "quadrupole_coupling_eQVzz/h_MHz": {"HSE06": -15.6, "DD-PBE0": -15.9, "r²SCAN": -14.9, "PBEsol": -12.4}, "η_in_HSE06": 0.23}, {"nucleus": "¹⁷O", "count": 1, "place_Å": "-0.09 -1.49 1.71", "from_the_nearest_atom_with_the_most_spin_Å": 3.05, "neighbours": "3 Al at 1.80 to 1.94 Å", "spin_on_each_atom": {"HSE06": 0.506, "DD-PBE0": 0.519, "r²SCAN": 0.476, "PBEsol": 0.434}, "spin_in_its_sphere_in_HSE06": {"s": 0.01, "p": 0.43}, "isotropic_a_MHz": {"HSE06": -25.3, "DD-PBE0": -28.7, "r²SCAN": -36.1, "PBEsol": -13.9}, "core's_part_of_a_in_HSE06_MHz": 35.0, "axial_b_MHz": {"HSE06": -41.4, "DD-PBE0": -42.7, "r²SCAN": -38.9, "PBEsol": -34.4}, "principal_values_in_HSE06_MHz": [-108, 16.5, 15.8], "axis_of_b_in_HSE06": "-0.16 0.23 0.96", "quadrupole_coupling_eQVzz/h_MHz": {"HSE06": -7.12, "DD-PBE0": -7.49, "r²SCAN": -6.39, "PBEsol": -5.28}, "η_in_HSE06": 0.4}, {"nucleus": "¹⁷O", "count": 1, "place_Å": "0.46 -1.48 -0.46", "from_the_nearest_atom_with_the_most_spin_Å": 4.78, "neighbours": "3 Al at 1.80 to 1.94 Å", "spin_on_each_atom": {"HSE06": 0.459, "DD-PBE0": 0.466, "r²SCAN": 0.433, "PBEsol": 0.392}, "spin_in_its_sphere_in_HSE06": {"s": 0.01, "p": 0.393}, "isotropic_a_MHz": {"HSE06": -25.3, "DD-PBE0": -28.6, "r²SCAN": -34.8, "PBEsol": -14.7}, "core's_part_of_a_in_HSE06_MHz": 32.0, "axial_b_MHz": {"HSE06": -37.9, "DD-PBE0": -38.7, "r²SCAN": -35.7, "PBEsol": -31.3}, "principal_values_in_HSE06_MHz": [-101, 12.7, 12.5], "axis_of_b_in_HSE06": "-0.19 -0.21 0.96", "quadrupole_coupling_eQVzz/h_MHz": {"HSE06": -6.38, "DD-PBE0": -6.61, "r²SCAN": -5.75, "PBEsol": -4.7}, "η_in_HSE06": 0.42}, {"nucleus": "²⁷Al", "count": 2, "place_Å": "0.93 -1.55 5.13", "from_the_nearest_atom_with_the_most_spin_Å": 1.9, "neighbours": "6 O at 1.85 to 2.02 Å", "spin_on_each_atom": {"HSE06": -0.005, "DD-PBE0": -0.005, "r²SCAN": -0.006, "PBEsol": -0.005}, "spin_in_its_sphere_in_HSE06": {"s": -0.003, "p": -0.005, "d": -0.001}, "isotropic_a_MHz": {"HSE06": -12.0, "DD-PBE0": -12.1, "r²SCAN": -12.2, "PBEsol": -11.8}, "axial_b_MHz": {"HSE06": 0.59, "DD-PBE0": 0.58, "r²SCAN": 0.52, "PBEsol": 0.5}, "principal_values_in_HSE06_MHz": [-12.7, -12.5, -10.8], "axis_of_b_in_HSE06": "0.17 0.75 -0.64", "quadrupole_coupling_eQVzz/h_MHz": {"HSE06": 3.49, "DD-PBE0": 3.54, "r²SCAN": 3.27, "PBEsol": 3.37}, "η_in_HSE06": 0.29}, {"nucleus": "¹⁷O", "count": 1, "place_Å": "2.76 -1.49 5.68", "from_the_nearest_atom_with_the_most_spin_Å": 2.64, "neighbours": "4 Al at 1.80 to 2.03 Å", "spin_on_each_atom": {"HSE06": 0.029, "DD-PBE0": 0.025, "r²SCAN": 0.035, "PBEsol": 0.044}, "spin_in_its_sphere_in_HSE06": {"s": 0.001, "p": 0.026}, "isotropic_a_MHz": {"HSE06": -3.35, "DD-PBE0": -3.62, "r²SCAN": -4.13, "PBEsol": -2.23}, "core's_part_of_a_in_HSE06_MHz": 2.11, "axial_b_MHz": {"HSE06": -2.77, "DD-PBE0": -2.51, "r²SCAN": -3.3, "PBEsol": -3.81}, "principal_values_in_HSE06_MHz": [-8.89, -0.6, -0.55], "axis_of_b_in_HSE06": "0.49 -0.55 0.68", "quadrupole_coupling_eQVzz/h_MHz": {"HSE06": -0.97, "DD-PBE0": -0.99, "r²SCAN": -0.91, "PBEsol": -0.88}, "η_in_HSE06": 0.68}, {"nucleus": "²⁷Al", "count": 1, "place_Å": "0.90 -2.90 2.21", "from_the_nearest_atom_with_the_most_spin_Å": 3.4, "neighbours": "4 O at 1.75 to 1.80 Å", "spin_on_each_atom": {"HSE06": -0.003, "DD-PBE0": -0.004, "r²SCAN": -0.003, "PBEsol": -0.001}, "spin_in_its_sphere_in_HSE06": {"s": -0.002, "p": -0.003, "d": 0.001}, "isotropic_a_MHz": {"HSE06": -7.96, "DD-PBE0": -8.39, "r²SCAN": -8.03, "PBEsol": -6.76}, "axial_b_MHz": {"HSE06": -0.33, "DD-PBE0": -0.31, "r²SCAN": -0.3, "PBEsol": -0.33}, "principal_values_in_HSE06_MHz": [-8.61, -7.95, -7.32], "quadrupole_coupling_eQVzz/h_MHz": {"HSE06": -8.04, "DD-PBE0": -8.12, "r²SCAN": -7.64, "PBEsol": -7.68}, "η_in_HSE06": 0.31}], "agreement_between_methods": {"about": "Each is against HSE06. The overlap is 1 − Σ|s − s′|/Σ(|s| + |s′|) over all atoms, and is 1 where their spins are the same. The counts and the mean are over the shells above that have a principal value of 5 MHz or more in HSE06, and the mean is of the changes' sizes, in the principal value whose axis lies nearest to that of HSE06's largest.", "DD-PBE0": {"overlap_of_the_atoms'_spins": 0.98, "shells_with_the_same_sign_of_a": "7 of 7", "same_strongest_shell": true, "mean_change_in_the_largest_principal_value_percent": 4}, "r²SCAN": {"overlap_of_the_atoms'_spins": 0.95, "shells_with_the_same_sign_of_a": "7 of 7", "same_strongest_shell": true, "mean_change_in_the_largest_principal_value_percent": 9}, "PBEsol": {"overlap_of_the_atoms'_spins": 0.86, "shells_with_the_same_sign_of_a": "7 of 7", "same_strongest_shell": true, "mean_change_in_the_largest_principal_value_percent": 17}}, "host_crystal": {"space_group": "C2/m", "primitive_cell_Å": ["0.0000 2.9100 0.0000", "-1.3533 0.0000 5.4554", "5.9045 -1.4550 -0.0128"], "supercell_matrix": [[4, -1, 0], [1, -1, -2], [3, 2, 1]], "nearest_image_Å": 12.9}, "run_times": ["a rough start in PBEsol or PBEsol+U, an HSE06 relaxation, and the couplings in HSE06 and then in the three other methods, in VASP (190 atoms): 6,655 s on 16 vCPUs (Intel Xeon)."]}